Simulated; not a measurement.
{"material": "amorphous As₂₉S₇₁", "family": "infrared chalcogenide glasses", "design": {"base": "S", "second": "As", "second_percent": 29, "third": null, "third_percent": 0, "fourth": null, "fourth_percent": 0}, "nominal_atomic_percent": {"As": 29.0, "S": 71.0}, "method": "One cell of this glass, which learned potentials quenched from the melt and DFT then relaxed. One cell's values scatter about the glass's. The melts were cooled under a load, which was chosen to bring six trial glasses near their measured densities. So fast a quench leaves more disorder than a real glass has, and the composition may really crystallise or unmix. VASP then calculated the cells in r²SCAN+rVV10 at one k-point, without spin. A learned potential proposes how the ions follow a strain or a field, and directions in which it slides are pinned. That can leave one cell's modulus a fifth too high. The moduli are Voigt's averages, an upper bound. Neighbours are counted within 0.4 Å of the sum of their covalent radii but not across four-membered rings, and their means are over the atoms. The mean bond length averages each kind of bond's median. The formation energy is from the elements' crystals and molecules, with no correction. The electrons' responses are plain r²SCAN's. The spectrum is of independent electrons on a finer mesh, with the empty bands raised by HSE06's shift. Tauc's line is fitted where α is 100,000 to 400,000 per cm. The index is at 1550 nm, from that spectrum alone. The index leaves out the defects' absorption, below the Tauc gap or under 0.25 eV in r²SCAN. A nearly gapless cell's index can be a fifth from the others'.", "check_against_measurements": {"summary": "Against measurements on chalcogenide films and glasses, this method's mean error, and its root-mean-square error in a change, were: density 3% low and 4% (32 cases, and 1 with no value); Young's modulus 14% low and 20% (32 cases); index 7% high and 11% (18 cases); dielectric constant κ 4% high and 24% (8 cases, and 2 with no value); Tauc gap 22% low and 29% (27 cases). Over amorphous materials of all sorts, they were 1% high and 2% for 50 bond lengths, and 1% high and 13% for 53 coordination numbers. Between like materials the Tauc gap did no better than predicting no change. There were too few cases to judge dielectric constant κ. No formation energy or thermal conductivity was compared.", "properties": {"density": {"bar": "met", "least_change_taken_as_resolved": "10%"}, "Young's modulus": {"bar": "missed, with an error in a change of 20%, against a bar of 13% and 44% for predicting no change", "least_change_taken_as_resolved": "22%"}, "refractive index": {"bar": "missed, with an error in a change of 11%, against a bar of 3.5% and 22% for predicting no change", "least_change_taken_as_resolved": "13%"}, "mean bond length": {"bar": "missed, with an error in a change of 2.7% among films, against a bar of 2% and 22% for predicting no change", "least_change_taken_as_resolved": "4%"}, "mean coordination number": {"bar": "missed, with an error in a change of 13% (15% among films), against a bar of 10% and 69% for predicting no change", "least_change_taken_as_resolved": "17%"}}, "failed": {"Tauc gap, between like materials": "an error in a change of 29%, against a bar of 9% and 24% for predicting no change"}}, "atoms_in_the_cell": {"As": 28, "S": 69}, "density_g_per_cm3": 2.722, "youngs_modulus_gpa": 11.549, "mean_coordination": 2.289, "mean_bond_length_angstrom": 2.229, "formation_energy_ev_per_atom": -0.017, "static_dielectric_constant": 7.939, "refractive_index": 2.321, "tauc_gap_ev": 2.162, "bulk_modulus_gpa": 10.816, "shear_modulus_gpa": 4.368, "electronic_dielectric_constant": 5.291, "hse06_gap_between_levels_at_gamma_ev": 2.292, "failures": [], "structure_from_the_learned_potential": {"cubic_cell_side_angstrom": 13.504, "positions_angstrom": {"As": [[9.145, 6.987, 12.917], [13.25, 2.611, 3.341], [2.143, 2.703, 7.787], [12.729, 8.521, 11.862], [11.176, 1.707, 8.948], [10.104, 13.144, 6.463], [9.389, 6.728, 8.015], [4.419, 8.709, 5.606], [5.925, 6.69, 1.856], [9.51, 0.749, 1.231], [3.776, 2.572, 2.716], [1.048, 7.495, 9.372], [1.732, 10.319, 6.246], [1.916, 0.198, 1.236], [4.75, 11.703, 9.021], [12.952, 3.63, 6.685], [10.858, 2.29, 12.016], [4.807, 5.247, 4.668], [7.535, 3.173, 5.564], [11.162, 11.196, 1.119], [3.896, 4.186, 12.315], [10.597, 6.07, 1.964], [10.297, 10.555, 10.784], [3.317, 11.937, 12.144], [0.678, 6.648, 2.825], [2.488, 6.741, 0.104], [5.936, 7.11, 8.801], [2.496, 1.51, 10.889]], "S": [[8.121, 7.613, 6.361], [5.923, 13.11, 7.639], [9.059, 4.791, 5.061], [1.436, 13.151, 11.626], [0.456, 12.0, 3.687], [7.758, 5.921, 9.397], [3.323, 9.306, 7.523], [11.609, 13.446, 0.905], [0.841, 2.319, 9.612], [1.336, 4.766, 7.315], [9.998, 4.842, 6.862], [7.794, 5.164, 13.293], [2.856, 9.811, 4.371], [12.586, 4.352, 4.565], [8.769, 9.99, 12.458], [12.084, 11.085, 8.266], [3.819, 8.675, 12.95], [0.685, 1.781, 6.285], [11.674, 0.543, 10.818], [0.769, 9.432, 10.434], [5.869, 4.378, 6.473], [4.089, 4.418, 9.979], [0.469, 7.729, 5.838], [12.721, 7.795, 7.366], [7.795, 12.15, 3.68], [3.127, 3.703, 4.553], [7.356, 11.07, 5.396], [2.625, 12.556, 8.545], [9.132, 7.783, 1.545], [11.158, 5.973, 13.241], [3.958, 13.115, 0.456], [11.791, 0.918, 3.998], [12.068, 10.998, 12.018], [1.332, 8.225, 1.277], [3.826, 5.854, 1.812], [5.344, 2.857, 9.432], [1.32, 11.571, 1.818], [12.028, 7.472, 2.922], [13.442, 6.329, 10.809], [11.965, 3.26, 1.527], [12.331, 12.663, 7.02], [3.53, 6.625, 5.879], [3.869, 8.675, 10.906], [5.58, 11.948, 5.975], [2.76, 0.654, 3.316], [5.034, 8.765, 2.274], [7.076, 8.766, 7.694], [2.595, 12.541, 6.527], [10.608, 1.644, 5.524], [0.829, 4.974, 1.384], [10.03, 2.839, 2.012], [10.113, 3.326, 10.133], [5.435, 2.498, 12.521], [5.04, 12.855, 10.946], [9.02, 11.444, 0.34], [10.932, 8.388, 10.461], [5.695, 1.53, 3.389], [9.286, 0.561, 8.331], [11.386, 9.465, 7.205], [6.425, 10.08, 1.431], [6.668, 2.996, 10.965], [2.087, 2.898, 12.667], [8.897, 1.35, 12.648], [6.257, 6.531, 13.097], [5.895, 8.645, 10.48], [12.596, 10.522, 3.944], [10.703, 11.15, 3.473], [6.185, 11.826, 2.45], [7.047, 3.069, 3.335]]}}, "structure_relaxed_by_dft": {"cubic_cell_side_angstrom": 13.803, "positions_angstrom": {"As": [[9.077, 6.783, 13.148], [13.513, 2.717, 3.575], [1.789, 3.008, 8.074], [13.294, 8.287, 11.679], [11.392, 1.172, 8.976], [10.479, 12.975, 6.266], [9.267, 7.406, 8.253], [4.56, 8.801, 6.157], [6.413, 7.053, 2.35], [9.909, 0.855, 1.107], [3.925, 2.974, 3.102], [1.328, 6.022, 10.147], [1.778, 10.395, 6.408], [2.105, 0.382, 1.53], [4.486, 12.113, 9.275], [12.715, 3.449, 6.937], [11.15, 2.142, 11.966], [5.003, 5.328, 5.349], [7.943, 3.444, 5.848], [11.913, 11.9, 0.349], [4.063, 4.183, 13.348], [10.745, 5.951, 1.92], [10.828, 10.002, 10.52], [3.249, 12.605, 12.544], [0.365, 7.139, 2.518], [3.222, 7.397, 0.712], [6.033, 7.693, 9.716], [2.423, 1.854, 11.175]], "S": [[7.683, 8.052, 6.79], [5.519, 13.578, 7.858], [8.959, 5.45, 5.378], [1.395, 13.778, 11.938], [0.702, 11.94, 3.683], [7.857, 6.365, 9.771], [3.244, 9.44, 7.886], [12.05, 0.371, 0.499], [0.643, 2.657, 10.028], [0.661, 4.916, 7.521], [10.071, 5.584, 7.085], [7.426, 5.275, 13.646], [3.145, 9.837, 4.696], [12.341, 4.159, 4.813], [9.922, 9.83, 12.665], [11.564, 10.177, 7.24], [4.299, 9.415, 0.162], [0.471, 1.833, 6.631], [11.729, 0.188, 10.968], [1.035, 8.228, 10.005], [6.041, 3.994, 6.882], [4.161, 5.646, 11.567], [0.541, 7.698, 4.775], [12.529, 7.38, 5.61], [7.975, 12.816, 4.125], [3.213, 3.98, 5.0], [7.259, 11.652, 5.664], [2.261, 12.76, 8.762], [9.22, 7.642, 1.474], [10.908, 5.486, 13.503], [4.091, 0.035, 0.498], [12.315, 0.781, 3.991], [12.886, 10.64, 10.984], [1.535, 8.723, 1.498], [4.154, 6.787, 2.707], [4.427, 4.335, 9.99], [2.104, 11.995, 2.183], [12.108, 7.779, 1.988], [13.596, 5.692, 11.565], [12.273, 3.364, 1.677], [12.499, 11.961, 6.816], [3.827, 6.671, 6.715], [4.273, 9.415, 11.913], [5.397, 12.364, 6.179], [2.943, 1.0, 3.561], [6.121, 9.239, 2.886], [6.901, 9.261, 8.244], [2.356, 12.633, 6.743], [11.029, 1.277, 5.535], [1.108, 5.286, 1.91], [10.386, 2.837, 2.179], [10.311, 2.905, 9.973], [5.376, 2.539, 12.379], [4.86, 13.379, 11.134], [9.846, 11.781, 13.227], [11.385, 7.774, 10.571], [5.863, 1.865, 3.685], [9.614, 13.738, 8.182], [11.265, 9.022, 5.554], [7.611, 10.408, 1.928], [6.113, 3.434, 10.686], [2.105, 3.138, 13.062], [9.14, 1.607, 12.921], [6.229, 6.933, 0.046], [6.238, 9.361, 11.286], [13.058, 10.588, 3.141], [11.322, 11.474, 2.538], [6.927, 12.242, 2.428], [7.359, 3.246, 3.622]]}}, "run_times": ["melt and quench on a learned NEP in LAMMPS, and an anneal on PET-MAD-S 1.6, 6 runs (97 to 103 atoms): 1,153 to 1,318 s each on 4 vCPUs (AMD EPYC).", "r²SCAN+rVV10 relaxation in VASP, 6 runs (97 to 103 atoms): 674 to 6,137 s each on 16 vCPUs (AMD EPYC, Intel Xeon).", "r²SCAN response to a field in VASP, 3 runs (97 to 103 atoms): 1,452 to 2,047 s each on 16 vCPUs (AMD EPYC).", "r²SCAN+rVV10 force constants in VASP, 2 runs (97 to 103 atoms): 491 to 764 s each on 16 vCPUs (AMD EPYC).", "r²SCAN+rVV10 elastic constants in VASP, 5 runs (97 to 103 atoms): 737 to 6,414 s each on 16 vCPUs (AMD EPYC, Intel Xeon).", "HSE06 levels in VASP, 4 runs (97 to 103 atoms): 135 to 244 s each on 16 vCPUs (AMD EPYC).", "r²SCAN optical spectrum in VASP, 4 runs (97 to 103 atoms): 376 to 727 s each on 16 vCPUs (AMD EPYC, Intel Xeon).", "r²SCAN response to a field in VASP, with no result: 79 s on 16 vCPUs (AMD EPYC).", "r²SCAN+rVV10 force constants in VASP, with no result: 205 s on 16 vCPUs (AMD EPYC).", "r²SCAN+rVV10 elastic constants in VASP, with no result: 618 s on 16 vCPUs (AMD EPYC)."]}